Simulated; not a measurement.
{"formula": "CsTlWCl6", "space_group": "P312", "property": "a calculation that gave no result", "of": {"calculation": "magnetocrystalline anisotropy", "settings": {"functional": "r2SCAN", "self-consistent": false}}, "method": {"name": "magnetocrystalline anisotropy, for the crystal as relaxed in r²SCAN+U+rVV10 (U = 3 eV on W)", "program": "dft"}, "notes": ["The remaining notes are on the crystal's structure and ground state.", "The magnetic orders were compared without spin–orbit coupling, which is strong on W, and can change which is lowest.", "r²SCAN+U+rVV10 can choose the wrong magnetic order, or give one to a crystal that really has none."], "caution": "The crystal's structure or ground state is in some doubt; see the notes after the results.", "structure": {"cell": {"a": 7.571, "c": 6.443}, "sites": [["Cs", "1a", 0, 0, 0], ["Tl", "1d", "1/3", "2/3", 0.5], ["W", "1f", "2/3", "1/3", 0.5], ["Cl", "6l", 0.4115, 0.0728, 0.7168]], "relaxed_in": "r²SCAN+U+rVV10 (U = 3 eV on W)", "starting_structure": "a calculated one from the Alexandria database"}, "ground_state": {"method": "r²SCAN+U+rVV10", "program": "dft", "energy_above_hull_meV_per_atom": 116, "magnetic_order": "antiferromagnetic", "kind_of_order_is_decided_in_this_method": false}, "notes_on_the_results": {"notes": ["The anisotropy is not settled, since the spins' response to spin–orbit coupling could not be solved in second variation. Self-consistent runs, which don't need that response, weren't made.", "The remaining notes are on the crystal's structure and ground state.", "The magnetic order is undecided, since the lowest states are too close to rank with confidence.", "The gap depends on the order: in r²SCAN+U+rVV10 and on the same k-points, another state, with a net moment of 2.0 μB per formula unit, has a gap that is 0.15 eV narrower.", "The gap in r²SCAN+U+rVV10 may be too narrow, but a U on Mo or W can also open a gap in a crystal that is really a metal."]}, "run_times": {"this_calculation": ["r²SCAN single point with force-theorem magnetic anisotropy, stopped by an error (18 atoms, 18 k-points, spin-polarised): 1.7 min on 16 vCPUs (Intel Xeon).", "r²SCAN single point, 2 runs (18 atoms, spin-polarised): 64 s (24 k-points) and 83 s (18 k-points) on 4 vCPUs (Intel Xeon).", "pymatgen, Ewald sums of magnetic dipoles: 1 s on 4 vCPUs (Intel Xeon).", "Together these used 37 vCPU-minutes."]}}